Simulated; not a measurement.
{"formula": "CeCl6F2", "space_group": "P-1", "property": "refractive index and optical absorption", "method": {"name": "r²SCAN+rVV10 by independent particles, moved to HSE06's gap, without excitons, local fields, phonons or spin–orbit coupling", "program": "dft", "known_error": "In our tests on 54 crystals with direct gaps over 1.2 eV, it missed the refractive index measured below the gap by 3% on average, while Abbe numbers were about a quarter too high, and absorption near the edge was often only half the measured."}, "notes": ["The onsets share the error of HSE06's gap. In our three tests on gaps that end in an empty f level, HSE06 without spin–orbit coupling lay 0 to 1.1 eV above the measured optical gap."], "caution": "Some of these results are doubtful; see the notes after them.", "values": {"refractive_index_at_long_wavelengths": 2.04, "electronic_permittivity": 4.16, "refractive_index_at_589_nm": 2.3, "refractive_index_at_589_nm_by_polarisation": {"at 6° from a": 1.8, "at 41° from c": 2.38, "at 49° from b": 2.65}, "birefringence_at_long_wavelengths": 0.688, "birefringence_at_589_nm": 0.856, "abbe_number": null, "onset_of_direct_absorption_at_1_per_μm_eV": 1.99, "onset_above_band_gap_eV": 0.32, "onset_of_direct_absorption_at_10_per_μm_eV": 2.69, "direct_absorption_at_589_nm_per_μm": 4.4, "efficiency_of_an_ideal_solar_cell_0.5_μm_thick_by_direct_absorption_percent": 21.7}, "structure": {"cell": {"a": 3.776, "b": 7.324, "c": 8.16, "alpha": 77.84, "beta": 77.52, "gamma": 84.43}, "sites": [["Ce", "1a", 0, 0, 0], ["Cl", "2i", 0.069, 0.3646, 0.5428], ["Cl", "2i", 0.0797, 0.6095, 0.8995], ["Cl", "2i", 0.2057, 0.9568, 0.6867], ["F", "2i", 0.4827, 0.8354, 0.0843]], "relaxed_in": "r²SCAN+rVV10", "starting_structure": "a calculated one from the Alexandria database"}, "ground_state": {"method": "r²SCAN+rVV10", "program": "dft", "energy_above_hull_meV_per_atom": 75, "magnetic_order": "none"}, "notes_on_the_results": {"notes": ["Every transition is moved up by 1.26 eV, which makes the least direct gap 1.68 eV, as in HSE06. That is also its band gap.", "The transition across r²SCAN+rVV10's least direct gap, at Γ, is forbidden or nearly so: its Kane energy 2|p|²/m is under 0.01 eV. No transition at that point up to 3.0 eV higher has a mean Kane energy of 1 eV.", "Direct absorption that is under 1 per μm, but can still matter in a thick piece, begins at the least direct gap of 1.68 eV.", "Some polarisation reaches 1 per μm at 1.96 eV, and at 2.12 eV all of them do, a spread of 0.16 eV. The first polarisation lies at 22° from c and the last at 23° from a, 76° apart.", "Up to 9 eV, the mean ε₂, smoothed by 0.1 eV, has 5 peaks, of which the lowest in energy and the most prominent are 1.8 at 2.9 eV, 2.1 at 3.4 eV, 7.2 at 4.7 eV and 1.7 at 6.6 eV.", "Light of 589 nm lies above the direct gap, so the index there is the real part of a complex one, which we haven't tested and which can change fast with the wavelength. The mean index doesn't rise from 656 nm to 486, where it is 2.26 and 2.19, so it has no Abbe number.", "Sunlight (AM1.5G) offers 23.2 mA/cm² above the band gap of 1.68 eV, of which a film 500 nm thick on a mirror, with no reflection at its front, absorbs 17.2. With only the radiative loss of a perfect absorber with that gap, a film's efficiency would be 21.7%. That is as uncertain as the absorption near the edge.", "The shift exceeds the gap that it corrects, so the strength of the absorption near the edge is uncertain. Local fields would lower the index and the absorption most for light polarised perpendicular to its layers. In our tests on four layered semiconductors, that index less the one within the layers was 0.2 to 0.6 too high, so a large birefringence may be half the real one, and a small one many times too small or of the wrong sign. r²SCAN+rVV10 misplaces the f levels of Ce, so the transitions from or to them are unreliable.", "Spin–orbit coupling, which is left out, narrows the least direct gap by 0.10 eV, and may move the onsets by as much.", "The remaining notes are on the crystal's structure and ground state.", "In r²SCAN+rVV10, a gap as narrow as this crystal's is often half the real one, or less."]}, "run_times": {"this_property": ["HSE06 single point with band energies (9 atoms, 84 k-points, bands at 6 k-points): 3.0 min on 16 vCPUs (Intel Xeon).", "r²SCAN+rVV10 single point with independent-particle optics (9 atoms, 160 k-points, 80-point k-mesh for the optics, 87 bands, k·p interpolation between the k-points): 27 s on 16 vCPUs (Intel Xeon).", "r²SCAN+rVV10 single point with independent-particle optics (9 atoms, 160 k-points, 1 k-point for the optics, 24 empty bands): 29 s on 16 vCPUs (Intel Xeon).", "Together these used 63 vCPU-minutes."]}}